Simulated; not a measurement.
{"formula": "SnGe3", "space_group": "P-4m2", "property": "plasma frequency and Fermi velocity", "method": {"name": "r²SCAN", "program": "The DFT code and BoltzTraP2 26.3.1", "known_error": "In our tests on 28 metals, its plasma frequencies missed the measured ones by 13% in the median and were mostly too high, most of all in the magnets Fe and FeSn, at 1.7 and 2.6 times the measured."}, "notes": ["BoltzTraP2 interpolated the bands from 3180 irreducible k-points. The sums over the Fermi surface are at 300 K, without spin–orbit coupling. The plasma frequency is Drude's, unscreened. All electrons are taken to have one mean free path λ, which isn't calculated. Correlations that make electrons heavier are left out.", "The remaining notes are on the crystal's structure and ground state.", "r²SCAN puts grey tin, the reference for Sn, about 0.1 eV per atom too far below white tin, the metal (against the real difference in Mehl et al., arXiv:2010.07168). So a metal's formation energy can be about 0.1 eV too high for each Sn atom, as our fit to measured intermetallics also finds, with a wide scatter. That changes its energy above the hull only where elemental Sn is a competing phase."], "caution": "Some of these results are doubtful; see the notes after them.", "structure": {"cell": {"a": 4.17, "c": 5.929}, "sites": [["Sn", "1a", 0, 0, 0], ["Ge", "1c", 0.5, 0.5, 0.5], ["Ge", "2g", 0, 0.5, 0.2675]], "relaxed_in": "r²SCAN", "starting_structure": "an ordered model of a disordered alloy, made by putting other elements into a structure from the Materials Project or the Crystallography Open Database and relaxing it with the learned potential PET-OMat"}, "values": {"plasma_frequency_eV": 0.66, "rms_fermi_velocity_1e5_m_per_s": 4.25, "resistivity_times_mean_free_path_1e-16_ohm_m2": 529, "lowest_plasma_frequency_eV": 0.63, "highest_plasma_frequency_eV": 0.67, "resistivity_times_mean_free_path_along_best_axis_1e-16_ohm_m2": 524, "resistivity_times_mean_free_path_along_worst_axis_1e-16_ohm_m2": 532}, "ground_state": {"method": "r²SCAN", "program": "dft", "energy_above_hull_meV_per_atom": 48, "magnetic_order": "none"}, "notes_on_the_results": {"notes": ["The plasma frequency is 0.67 eV in the ab plane and 0.63 along c, with a root mean square of 0.66.", "The resistivity times λ is 532 × 10⁻¹⁶ Ω m² in the ab plane and 524 along c, with a harmonic mean of 529.", "In this method it has few carriers, whose number rests on a slight overlap of the bands, so these figures are only rough.", "The remaining notes are on the crystal's structure and ground state.", "The ground state's bands, in r²SCAN, touch or overlap only slightly, and that functional can close a real gap."]}, "run_times": {"this_property": ["r²SCAN single point with band energies, 7 runs (4 atoms, 490 k-points): from 10 s (bands at 84 k-points) to 15 s (bands at 320 k-points) on 4 vCPUs (AMD EPYC), summing to 98 s.", "r²SCAN single point with band energies, 2 runs (4 atoms, 490 k-points): 14 s (bands at 1,224 k-points) and 26 s (bands at 3,180 k-points) on 16 vCPUs (AMD EPYC).", "BoltzTraP2, band interpolation and Boltzmann transport, 4 runs (4 atoms, 4 bands): from 6 s (84 irreducible k-points) to 14 s (1,224 irreducible k-points) on 4 vCPUs (AMD EPYC), summing to 34 s.", "BoltzTraP2, band interpolation and Boltzmann transport (4 atoms, 4 bands, 3,180 irreducible k-points): 50 s on 32 vCPUs (AMD EPYC).", "Together these used 46 vCPU-minutes."]}}